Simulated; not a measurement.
{"formula": "CmS", "space_group": "Fm-3m", "property": "band gap", "method": {"name": "HSE06, without phonons or spin–orbit coupling", "program": "dft", "known_error": "In our tests HSE06 left no gap in two magnets that are measured to have one of about 1 eV or more."}, "notes": ["The calculation keeps the crystal's symmetry, so it could miss a gap that needs orbitals or charges to order, or atoms to pair.", "The remaining notes are on the crystal's structure and ground state.", "Nearly all the compounds of Cm from which the hull is built are copies of like elements' compounds, so a missing competing phase is likelier than usual.", "r²SCAN can choose the wrong magnetic order in a metal."], "caution": "The crystal's structure or ground state is in some doubt; see the notes after the results.", "structure": {"cell": {"a": 5.628}, "sites": [["Cm", "4a", 0, 0, 0], ["S", "4b", 0.5, 0.5, 0.5]], "relaxed_in": "r²SCAN", "starting_structure": "a guess, made by putting other elements into another crystal's structure, with its cell estimated from like compounds, by learned potentials and a fit to DFT's volumes"}, "values": {"band_gap_eV": 0.0}, "ground_state": {"method": "r²SCAN", "program": "dft", "energy_above_hull_meV_per_atom": 0, "band_gap_eV": 0.0, "band_gap_with_spin_orbit_eV": 0.0, "magnetic_order": "antiferromagnetic"}, "notes_on_the_results": {"notes": ["The remaining notes are on the crystal's structure and ground state.", "In its magnetic order, a distortion strains the crystal by up to 0.7%, which is averaged out in the structure that is given."]}, "run_times": {"this_property": ["HSE06 single point with band energies, 2 runs (4 atoms, 196 k-points, bands at 6 k-points, spin-polarised): 89 s to 2.3 min each on 16 vCPUs.", "PBEsol+U single point, 3 runs (4 atoms, 32 k-points, spin-polarised): 3 to 4 s each on 4 vCPUs (Intel Xeon), summing to 11 s.", "PBEsol+U search for the lowest filling of the orbitals (4 atoms, 32 k-points, spin-polarised, light settings): 4 s on 4 vCPUs (Intel Xeon).", "Together these used 62 vCPU-minutes."]}}